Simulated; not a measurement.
{"formula": "Y2Ti2O7", "space_group": "Fd-3m", "property": "relaxed structure and ground state", "method": {"name": "vdW-DF-cx", "program": "VASP 6.6.1", "in_general": "The crystal is relaxed with density functional theory in VASP, a plane-wave PAW code, using vdW-DF-cx, a nonlocal van der Waals functional, with spin. DFT starts from a learned potential's guess (PET-MAD or PET-OMat) where that lies near the starting structure, and from the starting structure too where the guess goes far. A few collinear magnetic orders are tried wherever a moment survives, and the relaxation keeps the starting symmetry unless such an order lowers it. All this is at 0 K, for perfectly ordered crystals, without zero-point energy, spin–orbit coupling or a Hubbard U. VASP gives the energies, forces and stresses, and our own optimiser moves the atoms and the cell, with the stress corrected for the finite cutoff."}, "structure": {"origin_choice": 2, "cell": {"a": 10.07}, "sites": [["Y", "16c", 0, 0, 0], ["Ti", "16d", 0.5, 0.5, 0.5], ["O", "8a", 0.125, 0.125, 0.125], ["O", "48f", 0.4197, 0.125, 0.125]], "relaxed_in": "vdW-DF-cx", "starting_structure": "a measured one from the Crystallography Open Database", "before_relaxation": {"space_group": "Fd-3m", "origin_choice": 2, "cell": {"a": 10.099}, "sites": [["Y", "16c", 0, 0, 0], ["Ti", "16d", 0.5, 0.5, 0.5], ["O", "8a", 0.125, 0.125, 0.125], ["O", "48f", 0.4247, 0.125, 0.125]]}}, "values": {"volume_Å3_per_atom": 11.61, "density_g_per_cm3": 5.02, "formation_energy_eV_per_atom": -3.499, "band_gap_eV": 2.87, "least_direct_gap_eV": 2.87, "magnetic_order": "none"}, "measured": ["Measured at 293 K: a = 10.099 Å (Chtoun et al., European Journal of Solid State and Inorganic Chemistry 34, 553, 1997; COD 4030878). The relaxed volume is 0.9% smaller. In the measured cell, the relaxed fractional coordinates put every atom within 0.05 Å of its measured place."], "notes_on_the_results": {"notes": ["Relaxed Y₂Ti₂O₇: space group Fd-3m, 22 atoms in the primitive cell, 11.61 Å³ per atom, 5.02 g/cm³", "Neighbours: Y has 8 O (2 at 2.18 and 6 at 2.47 Å, the nearest two 180° apart). Ti has 6 O at 1.96 Å [TiO₆ octahedron, angles 83 to 97°]. O1 has 4 Y at 2.18 Å. O2 has 2 Ti at 1.96 Å (131° apart) and 2 Y at 2.47 Å. The shortest Y–Y distance is 3.56 Å, Y–Ti 3.56 Å and Ti–Ti 3.56 Å.", "Formation energy: −3.499 eV per atom, from hcp Y (space group P6_3/mmc), ω-Ti (space group P6/mmm; vdW-DF-cx puts this form 14 meV per atom lower than hcp Ti) and O₂ molecules.", "Magnetism: no moments survive from a start with parallel spins.", "Band gap (vdW-DF-cx): 2.87 eV, direct, at Γ. The valence bands are as high at X, to within 0.01 eV."]}, "run_times": {"this_calculation": ["VASP, vdW-DF-cx single point, 2 runs (22 atoms): 2.2 min (3×3×3 k-mesh, spin-polarised, light settings) and 4.9 min (5×5×5 k-mesh) on 32 vCPUs.", "The learned potential PET-OMat, finite-difference Hessian to precondition DFT's relaxation (22 atoms): 10 s on 4 vCPUs (AMD EPYC).", "VASP, vdW-DF-cx relaxation (22 atoms, 3×3×3 k-mesh, 3 steps): 2.1 min on 32 vCPUs (AMD EPYC).", "VASP, vdW-DF-cx single point with band energies (22 atoms, 4×4×4 k-mesh, bands at 25 k-points): 4.2 min on 32 vCPUs (AMD EPYC).", "Together these used 7.1 vCPU-hours."]}}